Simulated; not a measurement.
{"formula": "Cs2Mn(SO4)F3", "space_group": "P2_1/c", "property": "band gap and magnetic moments under pressure", "method": {"name": "r²SCAN+U (U = 1.7 eV on Mn), from cells of slightly less and more volume with the shape and atoms relaxed, at 0 K", "program": "dft", "known_error": "In our tests of r²SCAN on nine mostly stiff crystals without moments, the gap's dE/d ln V was on average 1.0 eV from the measured one and its dE/dP 7 meV per GPa, though a soft crystal's error per GPa can be many times that, and those tests say nothing of a magnet's slopes."}, "notes": ["The remaining notes are on the crystal's structure and ground state.", "In our tests on oxides, the gap in r²SCAN with a U missed measured ones by 0.5 eV on average, and was about as often too wide as too narrow.", "r²SCAN+U can choose the wrong magnetic order, or give one to a crystal that really has none."], "caution": "Some of these results are doubtful; see the notes after them.", "values": {"gap_slope_with_pressure_meV_per_GPa": 0.5, "gap_slope_with_log_volume_eV": -0.01, "least_direct_gap_slope_with_log_volume_eV": -0.16, "log_moment_slope_with_log_volume": 0.08, "hydrostatic_bulk_modulus_GPa": 29.2}, "structure": {"cell": {"a": 7.427, "b": 11.654, "c": 9.235, "beta": 92.79}, "sites": [["Cs", "4e", 0.2061, 0.1859, 0.3282], ["Cs", "4e", 0.286, 0.6879, 0.8208], ["Mn", "2a", 0, 0, 0], ["Mn", "2b", 0.5, 0, 0], ["S", "4e", 0.2519, 0.0023, 0.7066], ["O", "4e", 0.1048, 0.0492, 0.7936], ["O", "4e", 0.1856, 0.5924, 0.1149], ["O", "4e", 0.3303, 0.0954, 0.6244], ["O", "4e", 0.3965, 0.5491, 0.3102], ["F", "4e", 0.0254, 0.6529, 0.4627], ["F", "4e", 0.2378, 0.0042, 0.0906], ["F", "4e", 0.482, 0.1519, 0.9517]], "relaxed_in": "r²SCAN+U (U = 1.7 eV on Mn)", "starting_structure": "a measured one from the Crystallography Open Database"}, "ground_state": {"method": "r²SCAN+U", "program": "dft", "energy_above_hull_meV_per_atom": 0, "band_gap_eV": 2.04, "magnetic_order": "antiferromagnetic"}, "notes_on_the_results": {"notes": ["With 2% less and more volume (steps of 0.02 in ln V), and the shape and atoms relaxed, in the same magnetic order, the pressure changes by +0.62 and −0.55 GPa, which is a bulk modulus of 29.2 GPa. Each 1% of volume changes a by 0.30%, b by 0.40% and c by 0.30%, and the angles too.", "The r²SCAN+U gap changes by +1 meV when squeezed and by 0 meV when stretched, so dE/d ln V is −0.01 eV and dE/dP is 0.5 meV per GPa.", "The least direct gap changes by +3 meV when squeezed and by −3 meV when stretched, so its dE/d ln V is −0.16 eV and its dE/dP is 5.5 meV per GPa.", "The integral of the spin density's size, which is 0.38 μB per atom, changes by −0.16% when squeezed and by +0.16% when stretched, so d ln m/d ln V is 0.08.", "A slope of under 1 eV in the volume is within the method's error, so even its sign is unsure."]}, "run_times": {"this_property": ["r²SCAN+U relaxation in a fixed cell, 7 runs (44 atoms, 48 k-points, spin-polarised): from 60 s (1 step) to 4.9 min (8 steps) on 16 vCPUs (AMD EPYC), summing to 22 min.", "r²SCAN+U single point with band energies, 3 runs (44 atoms, 48 k-points, bands at 27 k-points, spin-polarised): 54 to 74 s each on 16 vCPUs (AMD EPYC), summing to 3.3 min.", "Together these used 6.7 vCPU-hours."]}}